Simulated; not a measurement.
{"formula": "PbTi4(PO4)6", "space_group": "R-3", "property": "relaxed structure and formation energy", "method": {"name": "r²SCAN", "program": "our DFT code", "known_error": "On oxides and halides in our tests, it missed measured formation enthalpies by 0.07 eV per atom and volumes by 1% on average. Its competing phases and elements may have used any of our builds. Put on one zero, their energies agreed within 0.13 meV per atom in nine of ten, but about one magnetic run in fifty ended in another state."}, "notes": ["A learned potential took the relaxation's first steps, and DFT finished it. No distortion of lower symmetry was looked for, except any that an order of spins or orbitals brings, so the crystal may be unstable against one.", "The values with spin–orbit coupling rest on a further run, with no atom moved. All the others leave it out. In our tests on six compounds, our DFT code and VASP differed by 0.01 eV per atom on average in the coupling's effect on the formation energy.", "The hull is built from a list of measured and predicted phases of these elements, in the same method. Most of those were relaxed by a learned potential and then loosely by DFT, which in a few left the potential's cell as it was.", "In our tests the cohesive energies of 22 transition metals missed by 0.4 eV per atom on average, and a compound carries its elements' errors in proportion.", "Without spin–orbit coupling, which lowers free atoms of Tl, Pb, Bi and Po, the cohesive energy is too high.", "A label such as Ti1 counts that element's sites, in the structure's order.", "The formation energy is relative to fcc Pb, ω-Ti (lower in r²SCAN than its usual form), black P (measured enthalpies usually start from red P or else from white P, which lies higher) and O₂ molecules.", "Our list of phases has no other structure of this formula, so none was compared.", "In a wide-gap oxide of Ti, V, Nb, Ta, Mo or W, the gap in r²SCAN is typically 0 to 15% below the measured edge of absorption, by our tests."], "values": {"formation_energy_eV_per_atom": -2.716, "energy_above_hull_meV_per_atom": 0, "cohesive_energy_eV_per_atom": 5.86, "band_gap_eV": 3.35, "gap_is_direct": true, "least_direct_gap_eV": 3.35, "density_g_per_cm3": 3.52, "volume_Å3_per_atom": 13.05, "magnetic_order": "none", "formation_energy_with_spin_orbit_eV_per_atom": -2.706, "band_gap_with_spin_orbit_eV": 3.34, "least_direct_gap_with_spin_orbit_eV": 3.34, "dimensions_of_bonding": 3, "is_polar": false, "nearest_neighbours_Å": {"P–O": 1.53, "Ti–O": 1.88, "Pb–O": 2.58}, "neighbours": {"Pb": "6 O at 2.58 Å", "Ti1 and Ti2": "6 O at 1.88 to 2.01 Å [TiO₆ octahedron, angles 82 to 97°]", "P": "4 O (3 at 1.53 and 1 at 1.54 Å)", "O1": "1 P at 1.54 Å, 1 Ti at 2.01 Å (P–O–Ti 143°) and 1 Pb at 2.58 Å", "O2, O3 and O4": "1 P at 1.53 Å and 1 Ti at 1.88 to 1.99 Å (P–O–Ti 141 to 153°)"}, "shortest_distances_of_other_pairs_Å": {"Pb–Ti": 3.41}, "lowest_mixture_of_other_formulas": [{"formula": "Ti2O(PO4)2", "space_group": "C2/m", "share_of_atoms": 0.371, "formation_energy_eV_per_atom": -2.845, "structure_is_by_analogy": true}, {"formula": "PbTi(PO4)2", "space_group": "C2/c", "share_of_atoms": 0.343, "formation_energy_eV_per_atom": -2.55, "structure_is_from": "the Materials Project"}, {"formula": "TiP2O7", "space_group": "P2_1/c", "share_of_atoms": 0.286, "formation_energy_eV_per_atom": -2.691, "structure_is_by_analogy": true}], "energy_above_that_mixture_meV_per_atom": -16}, "structure": {"cell": {"a": 8.339, "c": 22.755}, "sites": [["Pb", "3a", 0, 0, 0], ["Ti", "6c", 0, 0, 0.1497], ["Ti", "6c", 0, 0, 0.3544], ["P", "18f", 0.0025, 0.2848, 0.7482], ["O", "18f", 0.0114, 0.1878, 0.0916], ["O", "18f", 0.0171, 0.8205, 0.1945], ["O", "18f", 0.0693, 0.217, 0.3999], ["O", "18f", 0.0755, 0.2174, 0.6979]], "relaxed_in": "r²SCAN", "before_relaxation": {"source": "a calculated one from the Materials Project", "space_group": "R-3", "cell": {"a": 8.446, "c": 22.957}, "sites": [["Pb", "3a", 0, 0, 0], ["Ti", "6c", 0, 0, 0.1501], ["Ti", "6c", 0, 0, 0.3545], ["P", "18f", 0.0023, 0.2844, 0.7482], ["O", "18f", 0.0064, 0.1853, 0.0919], ["O", "18f", 0.0202, 0.8228, 0.1947], ["O", "18f", 0.0651, 0.2154, 0.4], ["O", "18f", 0.0727, 0.2156, 0.6978]]}}, "notes_on_the_results": {"notes": ["Through its 6 O, Pb shares faces with 2 Ti, and corners with 6 P. Through its 6 O, Ti1 shares a face with 1 Pb, and corners with 6 P. Through its 6 O, Ti2 shares corners with 6 P. Through its 4 O, P shares corners with 1 Pb and 4 Ti.", "The relaxed crystal is itself among the listed phases, one from the Materials Project, and the Materials Project or the COD lists a sample in its space group.", "No moments survive from a start with parallel spins.", "The band gap is direct, at the zone-boundary point k = (0, 0, 1.5). The conduction bands are as low at a point near k = (0.2, 0.3, 1.4), to within 0.01 eV. Here k is in the reciprocal axes of the conventional cell."]}, "run_times": {"relaxation_and_ground_state": ["The learned potential PET-MAD, first guess at the structure, which DFT may not use (35 atoms): 15 s on 4 vCPUs (AMD EPYC).", "Our DFT code, r²SCAN single point, 2 runs (35 atoms): 9 s (25 k-points, spin-polarised) and 9 s (98 k-points) on 16 vCPUs (AMD EPYC).", "Our DFT code, r²SCAN single point (35 atoms, 16 k-points): 22 s on 4 vCPUs (Intel Xeon).", "Our DFT code, r²SCAN relaxation (35 atoms, 25 k-points, 4 steps): 11 s on 16 vCPUs (AMD EPYC).", "Our DFT code, r²SCAN single point with band energies, 2 runs (35 atoms, 25 k-points): 12 s (bands at 44 k-points) and 19 s (bands at 63 k-points) on 16 vCPUs (AMD EPYC).", "Our DFT code, r²SCAN+SOC single point with band energies (35 atoms, 16 k-points, bands at 9 k-points): 18 s on 16 vCPUs (AMD EPYC).", "Together these used 23 vCPU-minutes."]}}